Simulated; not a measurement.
{"formula": "InAlP2", "space_group": "P-4m2", "property": "a dopant's or impurity's charge states, levels and formation energy", "of": {"defect": "Ag on Al's site"}, "series": ["Guests on Al's site in InAlP2 (P-4m2)", "Ag on Al's site in different crystals"], "results": {"r²SCAN": {"method": {"name": "r²SCAN supercell at one k-point, searched from several starting structures in PBEsol, corrected for its size, and set against HSE06's band edges", "program": "VASP 6.6.1 for the supercells and the alignment of the band edges, and our DFT code for the host's permittivities, gap in HSE06 and competing phases, with our own scripts for the search, the relaxations and the size correction", "known_error": "As it's run here, against 33 measured levels of 4d and 5d metals on a site (21 in Si or Ge), this method was 0.18 eV off on average, or 14% of the gap (35% at worst), and mostly too high, where guessing mid-gap is 26% off. Any that it didn't find in the gap (5) count as at its edge. That passed our mark. The tests of the method as it's run here weren't blind: the calculation, and our rules for which values count, were refined after results on those cases had been seen, though nothing was fitted to them. Localised holes have come out as much as 0.8 eV too deep, which for Zn in Ga₂O₃ was 108% of the measured depth. Formation energies were checked only for 8 interstitial 3d metals in Si, and were 0.43 eV (16%) from measured ones on average, and mostly too low.", "formation_energies": "They are VASP's, all raised by 0.01 eV, which is our DFT code's difference from it on single points at a charge of −2, each with its own elements. That is because VASP's PAW files here are lighter."}, "values": {"host_band_gap_in_HSE06_eV": 2.27, "stable_charges": [1, 0, -1, -2], "transition_levels": [{"charges": "+1/0", "above_valence_band_eV": 0.08, "below_conduction_band_eV": 2.19}, {"charges": "0/-1", "above_valence_band_eV": null, "below_conduction_band_eV": null}, {"charges": "-1/-2", "rests_on": "the carrier's orbital in the distorted cell without it, which avoids self-interaction", "above_valence_band_eV": 1.15, "below_conduction_band_eV": 1.12, "kind": "hole localised at the defect"}], "formation_energy_with_fermi_level_at_valence_band_top_eV": {"+3": 2.51, "+2": 2.34, "+1": 1.98, "0": 2.06, "-1": 2.64, "-2": 3.79}, "formation_energy_with_fermi_level_in_mid_gap_eV": 1.5, "growth_for_these_energies": {"favours_the_defect": "most", "chemical_potentials_from_elements_at_0_K_eV": {"Ag": 0.0, "Al": -1.42}, "in_equilibrium_with": ["the phases into which the crystal would decompose, in its place", "elemental Ag", "solid Ag₃P₁₁ from the Materials Project", "solid AlP from the Materials Project"]}, "unpaired_electrons": {"+1": null, "0": null, "-1": 1, "-2": 0}}, "bader_charges": {"method": "Bader's partition of r²SCAN's density in our DFT code, on VASP's structures and spins, in units of e. They are usually much smaller than formal charges.", "by_the_cell's_charge": {"+1": {"atom_that_it_replaces": 2.2, "nearest_neighbours": [{"element": "P", "count": 4, "mean_charge": -1.05, "in_the_perfect_crystal": -1.58}]}, "0": {"guest": 0.21, "atom_that_it_replaces": 2.2, "nearest_neighbours": [{"element": "P", "count": 4, "mean_charge": -1.12, "in_the_perfect_crystal": -1.58}]}, "−2": {"guest": 0.14, "atom_that_it_replaces": 2.2, "nearest_neighbours": [{"element": "P", "count": 4, "mean_charge": -1.27, "in_the_perfect_crystal": -1.58}]}}}, "second_code": {"method": "Our DFT code repeated the stable states in r²SCAN as single points on VASP's structures and spins, with its own PAW files and its own energies of the elements. It then searched each for a lower electronic state, with the spin free and the atoms held. The structures, the band edges, any change in a larger supercell and any hydrogen-like estimate are taken from the first calculation, so those aren't checked. For a localised carrier only the closed shell at its structure was repeated, since its energy is taken from that.", "levels_above_valence_band": {"(+1/0)": {"VASP_eV": 0.08, "dft_eV": 0.08, "difference_as_percent_of_the_gap": 0.1}, "(−1/−2)": {"VASP_eV": 1.15, "dft_eV": 1.13, "difference_as_percent_of_the_gap": -0.6}}, "formation_energy_from_the_elements_in_mid_gap": {"VASP_eV": 2.91, "dft_eV": 2.92, "difference_as_percent": 0.3}, "search_by_charge": {"+1": "It found no state more than 0.05 eV lower.", "0": "It found no state more than 0.05 eV lower.", "−2": "It found no state more than 0.05 eV lower."}}}, "HSE06": {"method": {"name": "HSE06 supercell at one k-point, with the atoms relaxed from where r²SCAN left them after a search in PBEsol, and corrected for its size", "program": "Our DFT code, after the semilocal runs in VASP 6.6.1, with our own scripts for the search, the relaxations and the size correction", "known_error": "As it's run here, against 33 measured levels of 4d and 5d metals on a site (21 in Si or Ge), this method was 0.12 eV off on average, or 10% of the gap (32% at worst), and mostly too high, where guessing mid-gap is 26% off. Any that it didn't find in the gap (6) count as at its edge. That passed our mark. The tests of the method as it's run here weren't blind: the calculation, and our rules for which values count, were refined after results on those cases had been seen, though nothing was fitted to them. It usually binds a localised hole less deeply than the study in r²SCAN does."}, "values": {"host_band_gap_eV": 2.27, "stable_charges": [0, -1, -2], "transition_levels": [{"charges": "0/-1", "above_valence_band_eV": 0.49, "below_conduction_band_eV": 1.78}, {"charges": "-1/-2", "above_valence_band_eV": 0.98, "below_conduction_band_eV": 1.28}], "capture_of_a_carrier": {"charge_before": -1, "captures": "electron", "zero_phonon_line_eV": 1.28, "relaxation_energy_eV": 0.14, "mean_phonon_energy_meV": 31, "huang_rhys_factor": 4.5, "classical_barrier_to_nonradiative_capture_eV": 2.33, "emission_peak_if_radiative_eV": 1.14, "emission_width_at_300_K_eV": 0.21}}}, "DD-RSH-CAM": {"method": {"name": "DD-RSH-CAM supercell at one k-point, with the atoms relaxed from where r²SCAN left them after a search in PBEsol, and corrected for its size", "program": "Our DFT code, after the semilocal runs in VASP 6.6.1, with our own scripts for the search, the relaxations and the size correction", "known_error": "As it's run here, against 31 measured levels of 4d and 5d metals on a site (21 in Si or Ge), this method was 0.17 eV off on average, or 13% of the gap (32% at worst), and mostly too high, where guessing mid-gap is 25% off. Any that it didn't find in the gap (6) count as at its edge. That passed our mark. It gave no value for 2 more. The tests of the method as it's run here weren't blind: the calculation, and our rules for which values count, were refined after results on those cases had been seen, though nothing was fitted to them. Localised holes have come out over 1 eV too deep, which for Li in MgO is over 150% of the measured depth."}, "values": {"host_band_gap_eV": 2.38, "stable_charges": [2, 0, -1, -2], "further_charges_may_be_stable": true, "transition_levels": [{"charges": "+2/0", "above_valence_band_eV": 0.1, "below_conduction_band_eV": 2.28}, {"charges": "0/-1", "above_valence_band_eV": 0.57, "below_conduction_band_eV": 1.8}, {"charges": "-1/-2", "above_valence_band_eV": 1.03, "below_conduction_band_eV": 1.34}], "capture_of_a_carrier": {"charge_before": -1, "captures": "electron", "zero_phonon_line_eV": 1.34, "relaxation_energy_eV": 0.14, "mean_phonon_energy_meV": 31, "huang_rhys_factor": 4.4, "classical_barrier_to_nonradiative_capture_eV": 2.63, "emission_peak_if_radiative_eV": 1.2, "emission_width_at_300_K_eV": 0.21}}}}, "formation_energy_from_the_elements_in_mid_gap": {"about": "The guest comes from its element at 0 K, and any atom that it replaces returns to its own, so no compound limits their chemical potentials. The Fermi level is in the middle of HSE06's gap, and each method has its own lowest charge there. The elements have r²SCAN's structures and magnetic orders in each method, but for weak moments and moves worth under 0.05 eV, and any change that r²SCAN found in a larger supercell is added in each. Unless it's noted otherwise, the r²SCAN and rev-vdW-DF2 values are VASP's, shifted by our DFT code's difference from it on single points in r²SCAN. The HSE06 value comes from the same code and supercells as its levels, with no dispersion forces. The rev-vdW-DF2 value comes from single points in VASP on r²SCAN's structures and spins, at each charge within 0.5 eV of the lowest in r²SCAN. HSE06's and rev-vdW-DF2's formation energies haven't been checked against measurements. The charge in mid-gap is −1 in r²SCAN, −2 in HSE06.", "r²SCAN": {"program": "VASP, shifted towards our DFT code", "charge": -1, "energy_eV": 2.92}, "HSE06": {"program": "our DFT code", "charge": -2, "energy_eV": 2.89, "by_charge_with_fermi_level_at_valence_band_top_eV": {"0": 3.69, "−1": 4.18, "−2": 5.16}}, "rev-vdW-DF2": {"no_value": "In r²SCAN the state in mid-gap has a localised carrier that this functional isn't expected to hold, so it wasn't run."}, "agreement": {"on_the_sign": "they agree", "spread_eV": 0.03, "spread_as_percent_of_the_mean_size": 1}}, "explaining_quantities": {"about": "These are for the first supercell, and the charges that came out stable, except those whose energy is only an estimate. Each functional relaxes from the last one's structure, and stops once it's predicted to gain under 8 meV more (16 in r²SCAN, after its first step), so distances may be a few hundredths of an Å off its own minimum, or still the last one's. One k-point can split bonds that should be equal, by as much as 6% for a soft centre in a narrow gap, and so a splitting of that size doesn't show a real distortion. A guest's move off its site may be false too. Orbitals are Kohn–Sham ones at the supercell's one k-point, which misses the band edges, and count from that functional's own valence-band top with no correction for the cell's charge, so they aren't transition levels. The nearest atoms needn't all be bonded.", "host_band_edges_on_r²SCAN's_structure_with_the_mean_potentials_aligned": {"r²SCAN": {"valence_band_top_eV": 0.0, "conduction_band_bottom_eV": 1.92}, "HSE06": {"valence_band_top_eV": -0.27, "conduction_band_bottom_eV": 2.0}}, "host_static_permittivity_in_r²SCAN_principal_values": [10.9, 10.9, 11.0], "r²SCAN": {"moments_and_shares": "within VASP's atomic spheres", "nearest_atoms_of_the_replaced_atom_Å": {"P": [2.39, 2.39, 2.39, 2.39]}, "by_charge": {"+1": {"is_settled": false, "nearest_atoms_Å": {"P": [2.47, 2.47, 2.48, 2.48]}, "guest_off_its_site_Å": 0.02, "largest_move_of_a_host_atom_Å": 0.1, "the_cell's_moment_μB": 3, "moment_on_the_guest_μB": 0.3, "highest_filled_orbital": {"eV": -0.26, "percent_on_the_guest": 14}, "lowest_empty_orbital": {"eV": -0.01, "percent_on_the_guest": 18}}, "0": {"is_settled": false, "nearest_atoms_Å": {"P": [2.44, 2.44, 2.52, 2.52]}, "guest_off_its_site_Å": 0.12, "largest_move_of_a_host_atom_Å": 0.15, "the_cell's_moment_μB": 2, "moment_on_the_guest_μB": 0.24, "highest_filled_orbital": {"eV": -0.09, "percent_on_the_guest": 24}, "lowest_empty_orbital": {"eV": 0.24, "percent_on_the_guest": 20}}, "-1": {"nearest_atoms_Å": {"P": [2.47, 2.47, 2.49, 2.51]}, "guest_off_its_site_Å": 0.06, "largest_move_of_a_host_atom_Å": 0.15, "percent_of_the_trapped_carrier_on_the_guest": 34}, "-2": {"nearest_atoms_Å": {"P": [2.48, 2.48, 2.48, 2.48]}, "guest_off_its_site_Å": 0.02, "largest_move_of_a_host_atom_Å": 0.1, "the_cell's_moment_μB": 0, "highest_filled_orbital": {"eV": 0.45, "percent_on_the_guest": 32}, "lowest_empty_orbital": {"eV": 2.26, "percent_on_the_guest": 1}}}}, "HSE06": {"moments_and_shares": "Hirshfeld's and Voronoi's, in our DFT code", "nearest_atoms_of_the_replaced_atom_Å": {"P": [2.39, 2.39, 2.39, 2.39]}, "by_charge": {"0": {"nearest_atoms_Å": {"P": [2.44, 2.45, 2.54, 2.54]}, "guest_off_its_site_Å": 0.12, "largest_move_of_a_host_atom_Å": 0.16, "the_cell's_moment_μB": 2, "moment_on_the_guest_μB": 0.31, "highest_filled_orbital": {"eV": -0.15, "percent_on_the_guest": 9}, "lowest_empty_orbital": {"eV": 0.58, "percent_on_the_guest": 13}}, "-1": {"nearest_atoms_Å": {"P": [2.48, 2.48, 2.49, 2.49]}, "guest_off_its_site_Å": 0.03, "largest_move_of_a_host_atom_Å": 0.14, "the_cell's_moment_μB": 1, "moment_on_the_guest_μB": 0.2, "highest_filled_orbital": {"eV": 0.13, "percent_on_the_guest": 11}, "lowest_empty_orbital": {"eV": 0.76, "percent_on_the_guest": 19}}, "-2": {"nearest_atoms_Å": {"P": [2.49, 2.49, 2.49, 2.49]}, "guest_off_its_site_Å": 0.01, "largest_move_of_a_host_atom_Å": 0.11, "the_cell's_moment_μB": 0, "highest_filled_orbital": {"eV": 0.35, "percent_on_the_guest": 18}, "lowest_empty_orbital": {"eV": 2.65, "percent_on_the_guest": 1}}}}, "DD-RSH-CAM": {"moments_and_shares": "Hirshfeld's and Voronoi's, in our DFT code", "nearest_atoms_of_the_replaced_atom_Å": {"P": [2.39, 2.39, 2.39, 2.39]}, "by_charge": {"+2": {"nearest_atoms_Å": {"P": [2.52, 2.55, 2.82], "Al": [2.8], "In": [3.07]}, "guest_off_its_site_Å": 1.91, "largest_move_of_a_host_atom_Å": 2.23, "the_cell's_moment_μB": 0, "highest_filled_orbital": {"eV": 0.08, "percent_on_the_guest": 9}, "lowest_empty_orbital": {"percent_on_the_guest": 11}}, "0": {"nearest_atoms_Å": {"P": [2.45, 2.46, 2.55, 2.55]}, "guest_off_its_site_Å": 0.12, "the_cell's_moment_μB": 2, "moment_on_the_guest_μB": 0.28, "highest_filled_orbital": {"eV": -0.15, "percent_on_the_guest": 8}, "lowest_empty_orbital": {"eV": 0.76, "percent_on_the_guest": 11}}, "-1": {"nearest_atoms_Å": {"P": [2.49, 2.49, 2.5, 2.5]}, "guest_off_its_site_Å": 0.03, "largest_move_of_a_host_atom_Å": 0.15, "the_cell's_moment_μB": 1, "moment_on_the_guest_μB": 0.18, "highest_filled_orbital": {"eV": 0.12, "percent_on_the_guest": 10}, "lowest_empty_orbital": {"eV": 0.91, "percent_on_the_guest": 17}}, "-2": {"nearest_atoms_Å": {"P": [2.5, 2.5, 2.5, 2.5]}, "guest_off_its_site_Å": 0.01, "largest_move_of_a_host_atom_Å": 0.13, "the_cell's_moment_μB": 0, "highest_filled_orbital": {"eV": 0.3, "percent_on_the_guest": 15}, "lowest_empty_orbital": {"eV": 2.77, "percent_on_the_guest": 1}}}}}, "structure": {"host": {"relaxed_in": "r²SCAN", "relaxed_by": "our DFT code", "cell": {"a": 4.016, "c": 5.694}, "sites": [["In", "1a", 0, 0, 0], ["Al", "1c", 0.5, 0.5, 0.5], ["P", "2g", 0, 0.5, 0.2724]], "starting_structure": "a calculated one, made by putting other elements into a structure from the Materials Project or the Crystallography Open Database and relaxing it with the learned potential PET-OMat"}, "defect_in_r²SCAN": {"supercell_vectors_Å": [[-4.016, -8.033, -5.694], [4.016, -8.033, 5.694], [-8.033, 4.016, 5.694]], "the_16_nearest_atoms_from_the_guest_by_charge_Å": {"+1, not settled": [["P", -2.1, 0.01, -1.3], ["P", 2.11, 0.01, -1.29], ["P", -0.02, -2.1, 1.32], ["P", -0.01, 2.1, 1.32], ["In", 2.01, -2.02, -2.81], ["In", -2.0, -2.01, -2.85], ["In", 2.02, -2.0, 2.84], ["In", 2.02, 2.03, -2.82], ["In", 2.02, 2.01, 2.85], ["In", -2.01, 2.02, -2.85], ["In", -2.02, 2.01, 2.87], ["In", -2.03, -2.01, 2.87], ["Al", 0.01, -4.05, -0.02], ["Al", 0.0, 4.06, -0.02], ["Al", -4.06, 0.0, 0.04], ["Al", 4.07, 0.0, 0.05]], "0, not settled": [["P", -2.15, 0.0, -1.16], ["P", 2.16, 0.02, -1.14], ["P", 0.0, -2.08, 1.43], ["P", 0.01, 2.08, 1.43], ["In", 2.03, -1.99, -2.68], ["In", -2.01, 1.99, -2.72], ["In", -2.02, -1.99, -2.72], ["In", 2.04, 2.01, -2.7], ["Al", 0.02, -4.04, 0.1], ["Al", -0.01, 4.04, 0.09], ["In", -2.01, 2.0, 2.95], ["In", 2.03, -2.01, 2.93], ["In", 2.02, 2.01, 2.94], ["In", -2.01, -2.01, 2.95], ["Al", -4.1, 0.0, 0.12], ["Al", 4.12, 0.01, 0.12]], "-1": [["P", -2.15, 0.05, -1.21], ["P", 2.15, 0.06, -1.22], ["P", 0.01, 2.11, 1.34], ["P", -0.01, -2.11, 1.36], ["In", 2.03, -1.95, -2.71], ["In", -2.01, -1.96, -2.72], ["In", -2.03, 2.01, -2.77], ["In", 2.04, 2.02, -2.77], ["In", -1.97, 1.99, 2.86], ["In", 1.97, -2.02, 2.87], ["In", 1.99, 2.02, 2.87], ["Al", 0.0, 4.05, 0.04], ["In", -1.98, -2.05, 2.89], ["Al", 0.0, -4.06, 0.09], ["Al", -4.09, 0.01, 0.07], ["Al", 4.1, 0.01, 0.05]], "-2": [["P", -2.1, 0.0, -1.32], ["P", 0.01, -2.08, 1.34], ["P", 2.11, 0.0, -1.32], ["P", 0.01, 2.09, 1.34], ["In", 2.03, 1.97, -2.82], ["In", -2.05, -1.97, -2.82], ["In", 2.04, -1.97, -2.82], ["In", -2.04, 1.98, -2.82], ["In", -1.96, -2.02, 2.85], ["Al", 0.01, -4.01, 0.06], ["In", -1.97, 2.05, 2.84], ["Al", -0.02, 4.02, 0.05], ["In", 1.98, -2.04, 2.85], ["In", 1.97, 2.06, 2.85], ["Al", -4.03, 0.0, -0.04], ["Al", 4.04, 0.01, -0.02]]}}}, "notes": {"on all the methods": ["Charges from +4 to −4 were calculated, in a supercell of 48 atoms whose images lie 10.6 Å apart. There, at one mean-value k-point, away from Γ, VASP relaxed 70 defect structures with PBEsol, and then, with r²SCAN, the best at each charge that the defect held. A relaxation stops, often at its first step in the second functional, once it is predicted to gain under 4 meV more in the first or 8 meV in the second (16 after its first step), and that gain is counted. One that runs out of steps may have up to 50 meV left. The size correction (after Kumagai and Oba) uses a static permittivity of 10.9 to 11.0 by axis. Of the structures in PBEsol, 28 began from random distortions, at charges of +2, +1, 0, −1 and −2. Where PBEsol left other forms near the best there, the lowest few were relaxed in r²SCAN too. Last, six in PBEsol began from the best structure of a nearby charge. That stage found no clearly lower state that is counted.", "With r²SCAN, VASP also ran the states that are stable or nearly so in a larger supercell, of 96 atoms whose images lie 13.9 Å apart, but at a charge of +1, a carrier that was held in the first cell didn't stay localised there by our test, which can be too strict. So they all keep the first cell's energies, of which that state's is less sure than usual.", "Only the nearest neighbours are listed, so longer bonds may be left out.", "Every value leaves out spin–orbit coupling, which in r²SCAN narrows the host's gap by 0.05 eV (3%).", "The host was relaxed with its symmetry kept. On a coarser k-mesh that both codes took, VASP's gap with the supercell's PAW files differs from our DFT code's in HSE06 by +0.003 eV (+0.1%), and in DD-RSH-CAM by +0.011 eV (+0.5%).", "DD-RSH-CAM's share of exact exchange comes from the electronic permittivity in r²SCAN, and wasn't made self-consistent. Fitted to the screening in the random-phase approximation on r²SCAN's bands, its inverse range is 1.22 Å⁻¹.", "The search can still miss a lower structure. In 91 settled defects of a random sample, twelve further random starting structures at each charge that they held lowered the least energy at some Fermi level by over 0.1 eV in 11, in r²SCAN's first supercell. The median of those falls was 0.4 eV (17% of the gap), and the largest 1.9 eV. Counting unstable charges too, 27 of 424 states fell by over 0.1 eV. This record's values include no such further random structures.", "To scale any error here, 0.1 eV is 4.4% of this crystal's gap in HSE06. The tests and other runs of ours that the methods' notes cite mostly used earlier builds of the programs."], "on r²SCAN": ["Aligned by the mean electrostatic potential, HSE06's valence-band top lies 0.27 eV below r²SCAN's, and its conduction-band bottom 0.08 eV above r²SCAN's, whose gap is 1.92 eV with the supercell's settings. Unless it is said below, a deep level stays put while those edges move, so its depth changes by that edge's shift.", "The level (0/−1) isn't settled, since if the localised hole comes out too deep, it comes out too near the valence band. The crossing (0/−2) doesn't depend on that, and lies 0.86 eV above the valence-band top. At the level (−1/−2) the hole is localised on and around one Ag (one with 4 P neighbours). Its energy is taken from the orbital that it empties, in the distorted cell with that orbital filled, since r²SCAN would spread it out, and moves with the valence-band top from r²SCAN to HSE06. In our tests holes that spread this far over their neighbours came out 0.2 to 0.3 eV too deep in a cell of the usual size.", "At a charge of −2, it has 4 P at 2.48 Å, where Al had 4 P at 2.39 Å. At a charge of 0, with two unpaired electrons and 70% of the atoms' spin on one Ag and four P, it has 4 P at 2.44 to 2.52 Å, where Al had 4 P at 2.39 Å. At a charge of +1, with three unpaired electrons and 65% of the atoms' spin on one Ag and four P, it has 4 P at 2.48 Å, where Al had 4 P at 2.39 Å. At a charge of −1 the defect has the localised hole. 34% of its orbital is on one Ag, with 32% in all on three P nearby. The Ag's 4 bonds to P, of 2.48 Å, change by between −0.01 and +0.03 Å.", "At a charge of +2 it or the atoms near it can rearrange, but the best such structure that was found misses being stable by 0.36 eV where it comes nearest: it has 3 P at 2.48 to 2.82 Å, 1 Al at 2.71 Å and 1 In at 2.92 Å, where Al had 4 P at 2.39 Å (of which 2 P are now 3.66 to 3.93 Å away), and lies 1.9 Å off the site, and one P atom has moved 2.2 Å off its site, and two P have formed a bond of 2.21 Å.", "These energies put the crystal 14 meV per atom above its competing phases of other formulas, which is within the functional's error, so it is taken as level with them, which narrows the chemical potentials' range or fixes them.", "The following capture's numbers are only for information, and aren't settled, since the carrier is loosely trapped, and in an earlier test in GaN such a one's emission came out 0.8 eV too low, or 23% of its gap. At a charge of −1 the defect can capture an electron from the conduction-band bottom, which frees 1.12 eV. The atoms then move, by 2.2 amu^½ Å in mass-weighted distance, and give 0.17 eV to phonons, so the emission peaks at 0.95 eV. Of that relaxation, 0.05 eV is the correction for the cell's size, mostly for the ions' polarisation beyond it. The motion and its forces are only those within the cell. By the forces that set off that motion, the phonons' mean energy is 29 meV, and so the Huang–Rhys factor is 5.7. That makes the band 0.16 eV wide at half its height in the cold, and 0.23 eV at 300 K. The two states' parabolas cross 1.4 eV up, which is the classical barrier to capture without light. Any error in HSE06's gap passes into these energies.", "Where Ag has a partly filled d or f shell, its levels are less sure, since r²SCAN misplaces such a shell. The spin isn't settled, since with one unpaired electron the charge of +1 lies only about 0.01 eV higher than with three; and with no unpaired electrons the charge of 0 lies only about 0.06 eV higher than with two.", "These numbers aren't settled, and are only for information. Counted from the valence-band top, the runs put the level (0/−1) at 0.58 eV.", "With the Fermi level at the valence-band top, the formation energy is 3.48 eV at a charge of +4. By these runs that charge is never stable, and in a larger cell the defect may not keep it.", "With the Fermi level less than 0.37 eV below the conduction-band bottom its energy is below zero, so it would form until it had pushed the Fermi level back.", "At a charge of +3, where it isn't stable, the last carriers may be the band's own, which only so small a cell holds near the defect. The level (+1/0) lies inside r²SCAN's own valence band, and would leave the gap if it moved with that edge to HSE06's. The level (+1/0) lies so near the valence-band top that the charge +1 may not be stable. The charge −1 is stable by only 0.29 eV, which is within this method's error, so it may not be stable at all.", "The chemical potentials rest on energies at 0 K in r²SCAN, by our DFT code, of the elements, the host and any competing phases, each relaxed within its symmetry and searched for lower magnetic states in small cells. Those phases were picked from lists of known and predicted crystals by earlier calculations and learned potentials' estimates, so one may have been missed. Unmeasured cells that seem to be only the host with a little of the guest weren't counted."], "on HSE06": ["Our DFT code then relaxed the perfect cell and eleven of the defect's structures in HSE06, on the same lattice. The perfect cell's atoms hardly moved. The valence-band top and the gap of 2.27 eV are HSE06's by our DFT code for the crystal's own cell, whose atoms were relaxed likewise, but on a k-mesh and with its symmetry kept. That hardly changed the gap.", "At each structure's end our DFT code searched for a lower electronic state, with the net spin free. The atoms were held in that search, so it can miss a state that is lower only once they have moved. For the states that count it found none more than 0.03 eV lower.", "As the Fermi level rises through the gap, the defect's charge goes from 0 to −1, then −2. (0/−1) lies 0.49 eV above the valence-band top and 1.78 eV below the conduction-band bottom. (−1/−2) lies 0.98 eV above the valence-band top and 1.28 eV below the conduction-band bottom. No positive state was found to be stable in the gap (though the crossing (+2/0) lies only 0.02 eV inside the valence band).", "Counting from the valence-band top, the study from r²SCAN's energies, in the same gap, has (+1/0) at 0.08 eV; (0/−1) unsettled at 0.58 eV; (−1/−2) at 1.15 eV. That study's energy at a charge of −1 isn't plain r²SCAN's, whose self-interaction tends to spread a carrier. The trapped hole's energy is taken from its orbital, as calculated in the same structure without that carrier.", "At a charge of −2, it has 4 P at 2.49 Å, where Al had 4 P at 2.39 Å. At a charge of −1, with one unpaired electron and 68% of the atoms' spin on one Ag and four P, it has 4 P at 2.49 Å, where Al had 4 P at 2.39 Å. At a charge of 0, with two unpaired electrons and 65% of the atoms' spin on four P and one Ag, it has 4 P at 2.44 to 2.54 Å, where Al had 4 P at 2.39 Å.", "At a charge of +2 it can rearrange, but the best such structure that was found misses being stable by 0.05 eV where it comes nearest: it has 3 P at 2.48 to 2.78 Å and 1 Al at 2.81 Å, where Al had 4 P at 2.39 Å (of which 2 P are now 3.66 to 3.91 Å away), and lies 1.9 Å off the site, and one P atom has moved 2.2 Å off its site, and two P have formed a bond of 2.22 Å.", "The defect's own relaxation in HSE06 gained 0.01 eV at +4, 0.05 eV at +3, 0.07 eV at +2, 0.01 eV at +1, 0.01 eV at 0, 0.00 eV at −1 and 0.01 eV at −2. With self-interaction taken out, the study in r²SCAN traps a hole 1.15 eV from the valence-band top, at a charge of −1. Methods can differ by half an eV or more on such a carrier, even on one structure.", "At a charge of −1 the defect can capture an electron from the conduction-band bottom, which frees 1.28 eV. The atoms then move, by 1.8 amu^½ Å in mass-weighted distance, and give 0.14 eV to phonons, so the emission peaks at 1.14 eV. Of that relaxation, 0.04 eV is the correction for the cell's size, mostly for the ions' polarisation beyond it. The motion and its forces are only those within the cell. By the forces that set off that motion, the phonons' mean energy is 31 meV, and so the Huang–Rhys factor is 4.5. That makes the band 0.15 eV wide at half its height in the cold, and 0.21 eV at 300 K. The two states' parabolas cross 2.3 eV up, which is the classical barrier to capture without light. Any error in HSE06's gap passes into these energies. Stiff modes rule the phonons' mean energy, so the Huang–Rhys factor is a lower bound. This isn't the light of a transition within Ag's own d or f shells, which wasn't calculated. This hybrid's light, as it's calculated here, wasn't checked against measurement.", "Where Ag has a partly filled d or f shell, its levels are less sure, since its starting structures and spins come from semilocal functionals, and a hybrid too can misplace such a shell.", "The search can miss holes that are trapped on separate anions, and the hybrid was given a further start for them only where its notes say so, on one choice of atoms. So a state with several holes may lie lower than any here, by some tenths of an eV or more, which would move or add levels on the valence band's side."], "on DD-RSH-CAM": ["Our DFT code then relaxed the perfect cell and eleven of the defect's structures in DD-RSH-CAM, on the same lattice. The perfect cell's atoms moved by up to 0.01 Å, which gained 0.00 eV, and the defect's structures were given the same moves beforehand. The valence-band top and the gap of 2.38 eV are DD-RSH-CAM's by our DFT code for the crystal's own cell, whose atoms were relaxed likewise, but on a k-mesh and with its symmetry kept. That hardly changed the gap. DD-RSH-CAM's share of exact exchange falls from 100% at short range to 12% at long range, which is the inverse of the crystal's electronic permittivity, and is half way between at 0.4 Å.", "At each structure's end our DFT code searched for a lower electronic state, with the net spin free. The atoms were held in that search, so it can miss a state that is lower only once they have moved. For the states that count it found none more than 0.03 eV lower.", "As the Fermi level rises through the gap, the defect's charge goes from +2 to 0, then −1, then −2. (+2/0) lies 0.10 eV above the valence-band top and 2.28 eV below the conduction-band bottom. It takes more than one electron at once, but there the charge +1 lies 0.06 eV higher, so near that a negative U isn't shown. (0/−1) lies 0.57 eV above the valence-band top and 1.80 eV below the conduction-band bottom. (−1/−2) lies 1.03 eV above the valence-band top and 1.34 eV below the conduction-band bottom.", "Counting from the valence-band top, the study from r²SCAN's energies, in HSE06's gap of 2.3 eV, has (+1/0) at 0.08 eV; (0/−1) unsettled at 0.58 eV; (−1/−2) at 1.15 eV. That puts (+1/0) 2.19 eV and (−1/−2) 1.12 eV below HSE06's conduction-band bottom. That study's energy at a charge of −1 isn't plain r²SCAN's, whose self-interaction tends to spread a carrier. The trapped hole's energy is taken from its orbital, as calculated in the same structure without that carrier.", "At a charge of −2, it has 4 P at 2.50 Å, where Al had 4 P at 2.39 Å. At a charge of −1, with one unpaired electron and 68% of the atoms' spin on one Ag and four P, it has 4 P at 2.50 Å, where Al had 4 P at 2.39 Å. At a charge of 0, with two unpaired electrons and 65% of the atoms' spin on four P and one Ag, it has 4 P at 2.45 to 2.55 Å, where Al had 4 P at 2.39 Å. At a charge of +2, it has 3 P at 2.52 to 2.82 Å, 1 Al at 2.80 Å and 1 In at 3.07 Å, where Al had 4 P at 2.39 Å (of which 2 P are now 3.65 to 3.91 Å away), and lies 1.9 Å off the site, and one P atom has moved 2.2 Å off its site, and two P have formed a bond of 2.21 Å.", "The defect's own relaxation in DD-RSH-CAM gained 0.01 eV at +4, 0.05 eV at +3, 0.07 eV at +2, 0.03 eV at +1, 0.02 eV at 0, 0.01 eV at −1 and 0.01 eV at −2. With self-interaction taken out, the study in r²SCAN traps a hole 1.15 eV from the valence-band top, at a charge of −1. Methods can differ by half an eV or more on such a carrier, even on one structure.", "At a charge of −1 the defect can capture an electron from the conduction-band bottom, which frees 1.34 eV. The atoms then move, by 1.8 amu^½ Å in mass-weighted distance, and give 0.14 eV to phonons, so the emission peaks at 1.20 eV. Of that relaxation, 0.04 eV is the correction for the cell's size, mostly for the ions' polarisation beyond it. The motion and its forces are only those within the cell. By the forces that set off that motion, the phonons' mean energy is 31 meV, and so the Huang–Rhys factor is 4.4. That makes the band 0.15 eV wide at half its height in the cold, and 0.21 eV at 300 K. The two states' parabolas cross 2.6 eV up, which is the classical barrier to capture without light. Any error in DD-RSH-CAM's gap passes into these energies. Stiff modes rule the phonons' mean energy, so the Huang–Rhys factor is a lower bound. This isn't the light of a transition within Ag's own d or f shells, which wasn't calculated. This hybrid's light, as it's calculated here, wasn't checked against measurement.", "Where Ag has a partly filled d or f shell, its levels are less sure, since its starting structures and spins come from semilocal functionals, and a hybrid too can misplace such a shell. That near the valence-band top, and at so high a charge, (+2/0) may not lie in the gap at all, given the error of the correction for the cell's size.", "The search can miss holes that are trapped on separate anions, and the hybrid was given a further start for them only where its notes say so, on one choice of atoms. So a state with several holes may lie lower than any here, by some tenths of an eV or more, which would move or add levels on the valence band's side."]}, "run_times": ["HSE06 single point, with a search for lower states, in our DFT code, 2 runs (48 atoms): 78 to 178 s each on 8 vCPUs (Intel Xeon).", "HSE06 relaxation, with a search for lower states, in our DFT code, 12 runs (48 atoms): 47 to 1,096 s each on 8 vCPUs (AMD EPYC, Intel Xeon).", "HSE06 band edges of the host in our DFT code, 2 runs (4 atoms): 12 to 17 s each on 16 vCPUs (Intel Xeon).", "HSE06 relaxation of the host's own cell in our DFT code (4 atoms): 10 s on 8 vCPUs (Intel Xeon).", "DD-RSH-CAM single point, with a search for lower states, in our DFT code, 2 runs (48 atoms): 99 to 170 s each on 8 vCPUs (Intel Xeon).", "DD-RSH-CAM relaxation, with a search for lower states, in our DFT code, 12 runs (48 atoms): 112 to 920 s each on 8 vCPUs (AMD EPYC, Intel Xeon).", "DD-RSH-CAM band edges of the host in our DFT code, 2 runs (4 atoms): 14 to 15 s each on 16 vCPUs (Intel Xeon).", "DD-RSH-CAM relaxation of the host's own cell in our DFT code (4 atoms): 28 s on 8 vCPUs (Intel Xeon).", "HSE06 single point of a reference in our DFT code, 2 runs (1 atoms): 9 s each on 8 vCPUs (AMD EPYC).", "r²SCAN single point, with a search for lower states, in our DFT code, 5 runs (48 atoms): 30 to 262 s each on 8 vCPUs (AMD EPYC, Intel Xeon).", "r²SCAN single point of a reference in our DFT code, 2 runs (1 atoms): 3 to 5 s each on 8 vCPUs (AMD EPYC)."]}